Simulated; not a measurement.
{"formula": "Ag2GeO3", "space_group": "P2_12_12_1", "property": "surface energy and band edges", "of": {"face": "(0 1 0)", "termination": "O, with O at 0.20 Å and AgGe at 0.29 Å beneath it as cut"}, "method": {"name": "r²SCAN on a slab, with HSE06 for the band edges that are marked so", "program": "dft", "known_error": "In our tests on ten faces, ionisation energies were on average 0.4 eV off in HSE06 and 0.8 in r²SCAN, and up to 1.1 and 1.7 too low (MgO), and seven faces' affinities 0.3 and 0.4 eV off on average, and up to 0.9 and 1.2; the surface energy is untested."}, "notes": ["The cut parts groups that share a corner in the crystal, and leaves the bridging O on only one of them. Such a face may bond again in a way that wasn't found, and lie much lower.", "The cut breaks 8.1 Ag–O (2.31 to 2.46 Å), 4.1 Ag–Ag (2.93 Å) and 4.1 Ge–O (1.79 Å) bonds per nm², for the two new faces together.", "The Ag–Ag pairs were taken for bonds by their distances alone. Here those atoms are at most weakly bonded to each other, so those pairs are better read as contacts.", "The slab is bare and stoichiometric. A learned potential (PET-OMat) chose its cut and starting positions, from which r²SCAN relaxed it, with its middle held. A reconstruction may have been missed.", "The remaining notes are on the crystal's structure and ground state.", "r²SCAN puts Cu's and Ag's filled d levels too high, so such a compound's gap is typically 0.8 to 1.5 eV too narrow, and can close."], "caution": "Some of these results are doubtful; see the notes after them.", "values": {"surface_energy_J_per_m2": 0.86, "ionisation_energy_eV": 5.67, "electron_affinity_eV": 5.25, "ionisation_energy_hse06_eV": 6.31, "electron_affinity_hse06_eV": 5.0, "gap_at_face_eV": 0.43, "tensile_surface_stress_averaged_over_directions_N_per_m": 0.3, "outer_atoms_move_out_from_slab_middle_A": {"O": -0.03}}, "structure": {"cell": {"a": 4.655, "b": 6.985, "c": 10.569}, "sites": [["Ag", "4a", 0.0174, 0.1039, 0.2729], ["Ag", "4a", 0.0905, 0.1292, 0.6245], ["Ge", "4a", 0.019, 0.6319, 0.5646], ["O", "4a", 0.1516, 0.9154, 0.959], ["O", "4a", 0.1945, 0.6436, 0.7107], ["O", "4a", 0.2279, 0.3282, 0.9404]], "relaxed_in": "r²SCAN", "starting_structure": "a calculated one from the Materials Project", "slab": {"atoms": 72, "thickness_A": 21.0, "surface_cell": {"a": 4.65, "b": 10.57, "gamma": 90.0}}}, "ground_state": {"method": "r²SCAN", "program": "dft", "energy_above_hull_meV_per_atom": 15, "magnetic_order": "none"}, "notes_on_the_results": {"notes": ["The surface stress isn't converged with thickness: a thinner slab gives 0.1 N/m.", "Another cut of this face gives 0.77 J/m²."]}, "run_times": {"this_property": ["The learned potential PET-OMat, first guess at the structure, which DFT may not use (24 atoms): 12 s on 4 vCPUs (AMD EPYC).", "The learned potential PET-OMat, screening and relaxations of candidate slabs, 3 runs (at most 128 atoms): from 1.7 min (1 face) to 19 min (17 faces) on 16 vCPUs (AMD EPYC), summing to 24 min.", "r²SCAN relaxation in a fixed cell, 10 runs (cell with vacuum): from 34 s (48 atoms, 15 k-points, 5 steps) to 96 s (72 atoms, 10 k-points, 7 steps) on 16 vCPUs (AMD EPYC), summing to 11 min.", "r²SCAN single point, 16 runs: from 16 s (24 atoms, 126 k-points) to 74 s (72 atoms, 21 k-points, cell with vacuum) on 16 vCPUs (AMD EPYC), summing to 10 min.", "r²SCAN single point, 2 runs (24 atoms): 29 s (12 k-points, cell with vacuum) and 38 s (105 k-points) on 4 vCPUs (AMD EPYC).", "r²SCAN single point with band energies, 5 runs (cell with vacuum): from 71 s (48 atoms, 35 k-points, bands at 22 k-points) to 2.4 min (72 atoms, 21 k-points, bands at 18 k-points) on 16 vCPUs (AMD EPYC), summing to 10 min.", "r²SCAN single point with band energies (24 atoms, 64 k-points, bands at 1 k-point): 29 s on 4 vCPUs (AMD EPYC).", "HSE06 single point with band energies (24 atoms, 64 k-points, bands at 1 k-point): 1.9 min on 32 vCPUs (Intel Xeon).", "HSE06 single point, 5 runs (cell with vacuum): from 9.0 min (24 atoms, 12 k-points) to 2.6 h (48 atoms, 8 k-points) on 16 vCPUs, summing to 6.1 h.", "Together these used 113 vCPU-hours.", "These runs were for 5 cuts of its faces together."]}}